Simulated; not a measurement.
{"property": "binding energies and charge levels of a defect pair", "host": "α-Al₂O₃", "formula": "Al2O3", "space_group": "R-3c", "defect": "Hf on a site of Al next to N on a site of O", "symbol": "Hf_Al–N_O", "method": "The defects' values and the gaps are calculated by DFT, and not measured. The main ones are the hybrid HSE06's, with PBE0's and r²SCAN's beside them where those were obtained. The program is the DFT code, a plane-wave PAW code, at 420 eV, with one mean-value k-point in each supercell. In every functional the cell is held at r²SCAN's lattice, and the host's sites and the distances between them are r²SCAN's. At each charge r²SCAN relaxed many starts in the small cell (sites, bonds made or broken, spins and random moves), and the best of those in the main cell. HSE06 then relaxed the best few at the charges that might be stable, with further starts where a carrier might settle on one atom. PBE0, whose gap is wider, relaxed HSE06's lowest states again. Charged cells have Kumagai and Oba's correction (Phys. Rev. B 89, 195205), by our own code, with the static permittivity. Band edges are the perfect crystal's in the same functional, a hybrid's from a coarse mesh plus r²SCAN's change to a fine one, and they aren't shifted to the measured gap. As a check of the size, r²SCAN's lowest structures were relaxed again in the large cell. There is no spin–orbit coupling, dispersion term or vibrational energy. Each run's spin is collinear and fixed. Open shells with no net spin were tried only on dangling bonds in a covalent crystal, or where some moments had turned over by themselves. Holes on separate anions were mostly tried only with parallel spins, so their net spin is undecided.", "known_error": "Against 60 measured levels of pairs, most of them in Si and none a deep one in an oxide, this method's HSE06 missed by 0.09 eV on average and by at most 0.42, so close levels or spins may be in the wrong order, and 14 of the 60 came out metastable or at or beyond a band's edge. Against 18 measured binding energies HSE06 missed by 0.21 eV on average and by at most 0.74, nearly always binding too strongly. Other functionals' values weren't checked against measurements. Levels in wide-gap oxides and nitrides are probably less sure, since they move with the share of exact exchange. The large cell moved about 95% of r²SCAN's levels and bindings by 0.09 eV or less, though it tends to move a layered host's further. Searching 61 defects again, with three times the random moves, found a lower state in HSE06 for 5 of them, by 0.2 to 0.5 eV, and at 7 of 183 stable charges.", "definitions": "The two parts are nearest neighbours of their kinds of site, and an interstitial lies beside its partner or on an atom beside it. A binding energy is the separate parts' energy less the pair's, so it's positive where they attract. At a fixed charge the parts share it in the cheapest way that their counted states allow, which may leave a hole (h⁺) or an electron (e⁻) to the crystal. At a given Fermi level each has its own stable charge, and electrons come and go at that level. A neutral defect is the lowest of its neutral state and its charged ones with their carriers given to the crystal, at the band's edge or self-trapped. Each charge has the lowest sites, shape and spin that were found for it, so a level may join states on unlike sites. Levels are thermodynamic. Stable charges, structures and unlabelled values are HSE06's. A level at or just beyond an edge is of a localised state, and may lie inside the real gap, above all where HSE06's is too narrow. Another functional's values are for the same charges, from its own valence band, and may lie outside its own gap. They're left out where no such state was obtained in it, or its lowest isn't counted. A state isn't counted if a carrier has over 30% of its weight spread on the far half of the atoms, so shallow, hydrogen-like levels are missing, and such a donor or acceptor shows as charged across the gap. Nor is one in which the host breaks down at an extreme charge, by joining its anions with more holes than the parts bring or by further atoms leaving their sites, though most that have a milder charge's shape do count, as do most pairs with v_O at +2. Such states weren't searched in full. A state's energy is its cell's less the perfect cell's, with its electrons exchanged at the valence band's top and no reservoir for its atoms. Its nearest atoms are in Å from its middle. An atom's moment is the spin in its share of the cell, which can be a neighbour's dangling bond's. A small v is a vacancy.", "notes_with_values_in_HSE06_unless_they_name_another_method": ["Some of these results are doubtful; see the notes after them."], "band_gap_eV": {"HSE06": 8.11, "PBE0": 8.86, "r2SCAN": 7.14}, "binding_energies": {"at_fixed_charge": [{"reaction": "Hf_Al(+1) + N_O(+3) → Hf_Al–N_O(+4)", "binding_eV": {"HSE06": -1.27, "PBE0": -1.28, "r2SCAN": -1.25, "r2SCAN_in_the_large_cell": -1.23}}, {"reaction": "Hf_Al(+1) + N_O(+1) → Hf_Al–N_O(+2)", "binding_eV": {"HSE06": -0.09, "PBE0": -0.09, "r2SCAN": -0.3, "r2SCAN_in_the_large_cell": -0.3}}, {"reaction": "Hf_Al(+1) + N_O(0) → Hf_Al–N_O(+1)", "binding_eV": {"HSE06": 0.11, "PBE0": 0.11, "r2SCAN": 0.14, "r2SCAN_in_the_large_cell": 0.14}}, {"reaction": "Hf_Al(+1) + N_O(-1) → Hf_Al–N_O(0)", "binding_eV": {"HSE06": 0.91, "PBE0": 0.91, "r2SCAN": 0.95, "r2SCAN_in_the_large_cell": 0.96}}, {"reaction": "Hf_Al(0) + N_O(-1) → Hf_Al–N_O(-1)", "binding_eV": {"HSE06": 0.21, "PBE0": 0.21, "r2SCAN": 0.19, "r2SCAN_in_the_large_cell": 0.18}}, {"reaction": "Hf_Al(-1) + N_O(-1) → Hf_Al–N_O(-2)", "binding_eV": {"HSE06": -0.13, "PBE0": -0.13, "r2SCAN": -0.11, "r2SCAN_in_the_large_cell": -0.1}}], "by_fermi_level_in_HSE06": [{"fermi_level": "the valence band's top", "reaction": "Hf_Al(+1) + N_O(+4) + e⁻ → Hf_Al–N_O(+4)", "binding_eV": {"HSE06": -1.46}}, {"fermi_level": "mid-gap", "reaction": "Hf_Al(+1) + N_O(-1) → Hf_Al–N_O(0)", "binding_eV": {"HSE06": 0.91}}, {"fermi_level": "the conduction band's bottom", "reaction": "Hf_Al(-2) + N_O(-1) → Hf_Al–N_O(-2) + e⁻", "binding_eV": {"HSE06": -0.26}}], "between_neutral_defects_in_HSE06": {"binding_eV": {"HSE06": 4.75}, "with_their_carriers_in_the_crystal": []}, "further_apart_in_r2SCAN": {"charge": 0, "about": "Some pairings beyond nearest neighbours, on the nearest pair's kinds of site, each relaxed once at its spin, with no search. A negative energy means that it's bound more strongly.", "pairings": [{"sites_apart_Å": 3.22, "energy_above_the_nearest_pair_eV": {"r2SCAN": 0.29}}, {"sites_apart_Å": 3.43, "energy_above_the_nearest_pair_eV": {"r2SCAN": 0.34}}, {"sites_apart_Å": 3.56, "energy_above_the_nearest_pair_eV": {"r2SCAN": 0.53}}, {"sites_apart_Å": 3.86, "energy_above_the_nearest_pair_eV": {"r2SCAN": 0.55}}, {"sites_apart_Å": 4.16, "energy_above_the_nearest_pair_eV": {"r2SCAN": 0.6}}, {"sites_apart_Å": 4.33, "energy_above_the_nearest_pair_eV": {"r2SCAN": 0.6}}]}}, "stable_charges_in_HSE06": [4, 2, 1, 0, -1, -2], "charge_transition_levels": [{"transition": "(+4/+2)", "above_valence_band_eV": {"HSE06": 0.44, "PBE0": 0.83, "r2SCAN": -0.46, "r2SCAN_in_the_large_cell": -0.45}, "below_conduction_band_in_HSE06_eV": 7.66}, {"transition": "(+2/+1)", "above_valence_band_eV": {"HSE06": 1.07, "PBE0": 1.45, "r2SCAN": 0.1, "r2SCAN_in_the_large_cell": 0.1}, "below_conduction_band_in_HSE06_eV": 7.04}, {"transition": "(+1/0)", "above_valence_band_eV": {"HSE06": 2.14, "PBE0": 2.53, "r2SCAN": 1.41, "r2SCAN_in_the_large_cell": 1.42}, "below_conduction_band_in_HSE06_eV": 5.97}, {"transition": "(0/-1)", "above_valence_band_eV": {"HSE06": 7.47, "PBE0": 7.86, "r2SCAN": 6.72, "r2SCAN_in_the_large_cell": 6.72}, "below_conduction_band_in_HSE06_eV": 0.64}, {"transition": "(-1/-2)", "above_valence_band_eV": {"HSE06": 7.77, "PBE0": 8.16, "r2SCAN": 7.02, "r2SCAN_in_the_large_cell": 7.0}, "below_conduction_band_in_HSE06_eV": 0.33}], "levels_of_metastable_charges_between": [{"transition": "(+4/+3)", "above_valence_band_eV": {"HSE06": 0.48, "PBE0": 0.86, "r2SCAN": -0.56, "r2SCAN_in_the_large_cell": -0.56}, "below_conduction_band_in_HSE06_eV": 7.63}, {"transition": "(+3/+2)", "above_valence_band_eV": {"HSE06": 0.41, "PBE0": 0.8, "r2SCAN": -0.36, "r2SCAN_in_the_large_cell": -0.35}, "below_conduction_band_in_HSE06_eV": 7.7}], "parts_alone": {"Hf_Al": {"stable_charges_in_HSE06": [1, 0, -1, -2], "charge_transition_levels": [{"transition": "(+1/0)", "above_valence_band_eV": {"HSE06": 6.77, "PBE0": 7.17, "r2SCAN": 5.95, "r2SCAN_in_the_large_cell": 5.94}, "below_conduction_band_in_HSE06_eV": 1.33}, {"transition": "(0/-1)", "above_valence_band_eV": {"HSE06": 7.43, "PBE0": 7.82, "r2SCAN": 6.73, "r2SCAN_in_the_large_cell": 6.71}, "below_conduction_band_in_HSE06_eV": 0.67}, {"transition": "(-1/-2)", "above_valence_band_eV": {"HSE06": 7.98, "PBE0": 8.37, "r2SCAN": 7.19, "r2SCAN_in_the_large_cell": 7.16}, "below_conduction_band_in_HSE06_eV": 0.13}]}, "N_O": {"stable_charges_in_HSE06": [4, 3, 2, 1, 0, -1], "charge_transition_levels": [{"transition": "(+4/+3)", "above_valence_band_eV": {"HSE06": 0.18, "PBE0": 0.57, "r2SCAN": -0.63, "r2SCAN_in_the_large_cell": -0.61}, "below_conduction_band_in_HSE06_eV": 7.92}, {"transition": "(+3/+2)", "above_valence_band_eV": {"HSE06": 0.97, "PBE0": 1.35, "r2SCAN": -0.07, "r2SCAN_in_the_large_cell": -0.07}, "below_conduction_band_in_HSE06_eV": 7.14}, {"transition": "(+2/+1)", "above_valence_band_eV": {"HSE06": 1.11, "PBE0": 1.5, "r2SCAN": 0.1, "r2SCAN_in_the_large_cell": 0.1}, "below_conduction_band_in_HSE06_eV": 7.0}, {"transition": "(+1/0)", "above_valence_band_eV": {"HSE06": 1.27, "PBE0": 1.65, "r2SCAN": 0.53, "r2SCAN_in_the_large_cell": 0.54}, "below_conduction_band_in_HSE06_eV": 6.84}, {"transition": "(0/-1)", "above_valence_band_eV": {"HSE06": 2.94, "PBE0": 3.32, "r2SCAN": 2.23, "r2SCAN_in_the_large_cell": 2.23}, "below_conduction_band_in_HSE06_eV": 5.17}]}}, "states": [{"method": "HSE06", "charge": 6, "stable_for_fermi_levels_eV": null, "net_spin_μB": 0, "structure": "One Hf lies on a 6-fold site of Al, with 5 O at 1.94 to 2.12 Å. One N lies between the sites, with 3 O at 1.37 to 1.40 Å and 3 Al at 2.22 to 2.29 Å. A 4-fold site of O is empty, 1.88 Å from the Hf and 1.41 Å from the N. Those two atoms are 2.99 Å apart. Of the host's other atoms, these have drawn apart: O–Al from 1.97 to 2.61 Å and Al–O from 1.86 to 2.68 Å.", "energy_eV": {"HSE06": -15001.421}, "of_which_Kumagai_Oba_correction_eV": 7.164}, {"method": "HSE06", "charge": 5, "stable_for_fermi_levels_eV": null, "net_spin_μB": 1, "structure": "One N lies between the sites, with 2 O at 1.34 to 1.36 Å and 1 Al at 2.27 Å. One Hf lies on a 6-fold site of Al, with 5 O at 1.89 to 2.14 Å. A 4-fold site of O is empty, 1.34 Å from the N and 2.24 Å from the Hf. Those two atoms are 3.48 Å apart. Of the host's other atoms, these have drawn apart: O–Al from 1.97 to 2.77 Å. Its largest moments, in μB, are 0.61 on N, 0.13 on O and 0.12 on O.", "energy_eV": {"HSE06": -15002.494}, "of_which_Kumagai_Oba_correction_eV": 5.184}, {"method": "HSE06", "charge": 4, "stable_for_fermi_levels_eV": [0.0, 0.44], "net_spin_μB": 0, "structure": "One N lies between the sites, with 2 O at 1.45 to 1.47 Å and 3 Al at 2.11 to 2.28 Å. One Hf lies on a 6-fold site of Al, with 5 O at 1.89 to 2.14 Å. A 4-fold site of O is empty, 1.10 Å from the N and 2.20 Å from the Hf. Those two atoms are 3.21 Å apart. Of the host's other atoms, these have drawn apart: O–Al from 1.97 to 2.76 Å.", "energy_eV": {"HSE06": -15002.632}, "of_which_Kumagai_Oba_correction_eV": 3.468, "nearest_atoms": ["N -0.70 0.59 1.09", "Hf 0.73 -0.97 -1.33", "O -0.84 -0.54 1.99", "O -0.88 1.66 2.08", "O 1.56 -2.54 -1.99", "O -1.14 -0.76 -1.90", "O 1.66 0.66 -1.90", "O -0.01 -2.08 0.27", "Al 0.85 2.03 1.15", "Al -1.96 0.58 -0.60", "O 2.14 -0.78 0.27", "Al 0.95 -0.89 1.66", "Al -1.80 0.51 3.37", "O -2.54 2.08 0.18", "O 1.48 0.66 2.44"], "next_state_found": {"method": "HSE06", "higher_by_eV": {"HSE06": 0.09}, "net_spin_μB": 0, "structure": "One N lies between the sites, with 2 O at 1.42 to 1.46 Å, 1 Al at 2.11 Å and 1 Hf at 2.17 Å. One Hf lies on a 6-fold site of Al, with 5 O at 1.91 to 2.20 Å and 1 N at 2.17 Å. A 4-fold site of O is empty, 1.22 Å from the N and 1.90 Å from the Hf. Those two atoms are 2.17 Å apart. Of the host's other atoms, these have drawn apart: O–Al from 1.97 to 2.70 Å."}}, {"method": "HSE06", "charge": 3, "stable_for_fermi_levels_eV": null, "net_spin_μB": 1, "structure": "One N lies 0.77 Å from a 4-fold site of O, with 1 O at 1.39 Å, 2 Al at 1.98 to 2.06 Å and 1 Hf at 2.17 Å. One Hf lies on a 6-fold site of Al, with 5 O at 1.96 to 2.14 Å and 1 N at 2.17 Å. Those two atoms are 2.17 Å apart. Of the host's other atoms, these have drawn apart: O–Al from 1.97 to 2.77 Å. Its largest moments, in μB, are 0.70 on N.", "energy_eV": {"HSE06": -15002.154}, "of_which_Kumagai_Oba_correction_eV": 2.132}, {"method": "HSE06", "charge": 2, "stable_for_fermi_levels_eV": [0.44, 1.07], "net_spin_μB": 0, "structure": "One Hf lies on a 6-fold site of Al, with 5 O at 1.96 to 2.17 Å and 1 N at 2.28 Å. One N lies 0.43 Å from a 4-fold site of O, with 1 O at 1.56 Å, 3 Al at 1.97 to 2.02 Å and 1 Hf at 2.28 Å. Those two atoms are 2.28 Å apart. Of the host's other atoms, these have drawn apart: O–Al from 1.97 to 2.90 Å.", "energy_eV": {"HSE06": -15001.745}, "of_which_Kumagai_Oba_correction_eV": 1.095, "nearest_atoms": ["Hf -0.46 0.59 0.86", "N 0.46 -0.59 -0.86", "O 0.98 0.19 -2.11", "O 1.31 0.47 1.69", "Al 2.03 -0.87 0.29", "O -1.33 2.16 1.66", "O -1.49 -0.94 1.61", "Al -0.81 0.54 -1.93", "Al -0.51 -2.25 -1.48", "O 0.16 1.96 -0.56", "O -2.07 0.54 -0.59"], "next_state_found": {"method": "HSE06", "higher_by_eV": {"HSE06": 0.13}, "net_spin_μB": 0, "structure": "One N lies 0.56 Å from a 4-fold site of O, with 1 O at 1.52 Å, 2 Al at 1.93 to 1.97 Å and 1 Hf at 2.06 Å. One Hf lies on a 6-fold site of Al, with 5 O at 1.97 to 2.14 Å and 1 N at 2.06 Å. Those two atoms are 2.06 Å apart. Of the host's other atoms, these have drawn apart: O–Al from 1.97 to 2.80 Å."}}, {"method": "HSE06", "charge": 1, "stable_for_fermi_levels_eV": [1.07, 2.14], "net_spin_μB": 1, "structure": "One Hf lies on a 6-fold site of Al, with 5 O at 1.97 to 2.14 Å and 1 N at 2.16 Å. One N lies on a 4-fold site of O, with 3 Al at 1.91 to 2.06 Å and 1 Hf at 2.16 Å. Those two atoms are 2.16 Å apart. Its largest moments, in μB, are 0.81 on N.", "energy_eV": {"HSE06": -15000.674}, "of_which_Kumagai_Oba_correction_eV": 0.392, "nearest_atoms": ["Hf -0.39 0.67 0.75", "N 0.39 -0.67 -0.75", "Al -0.43 -2.18 -1.58", "Al 2.08 -0.80 0.18", "O 1.40 0.54 1.56", "O -1.25 2.27 1.52", "O -1.40 -0.87 1.50", "Al -0.49 0.63 -2.08", "O 0.28 2.00 -0.72", "O -1.95 0.61 -0.73"], "next_state_found": {"method": "HSE06", "higher_by_eV": {"HSE06": 0.27}, "net_spin_μB": 1, "structure": "One Hf lies on a 6-fold site of Al, with 5 O at 1.98 to 2.12 Å and 1 N at 2.02 Å. One N lies on a 4-fold site of O, with 3 Al at 1.88 to 2.04 Å, 1 Hf at 2.02 Å and 1 O at 2.43 Å. Those two atoms are 2.02 Å apart. Its largest moments, in μB, are 0.76 on N."}}, {"method": "HSE06", "charge": 0, "stable_for_fermi_levels_eV": [2.14, 7.47], "net_spin_μB": 0, "structure": "One Hf lies on a 6-fold site of Al, with 5 O at 1.98 to 2.14 Å and 1 N at 2.01 Å. One N lies on a 4-fold site of O, with 3 Al at 1.84 to 1.94 Å and 1 Hf at 2.01 Å. Those two atoms are 2.01 Å apart.", "energy_eV": {"HSE06": -14998.538}, "of_which_Kumagai_Oba_correction_eV": 0, "nearest_atoms": ["Hf 0.36 0.60 0.72", "N -0.36 -0.60 -0.72", "Al 0.40 -2.09 -1.49", "Al -2.03 -0.76 0.11", "Al 0.40 0.61 -2.04", "O -1.42 0.58 1.59", "O 1.44 -0.86 1.57", "O 1.23 2.29 1.53", "O -0.30 2.04 -0.70", "O 1.98 0.64 -0.69"]}, {"method": "HSE06", "charge": -1, "stable_for_fermi_levels_eV": [7.47, 7.77], "net_spin_μB": 1, "structure": "One N lies on a 4-fold site of O, with 3 Al at 1.82 to 1.92 Å and 1 Hf at 2.05 Å. One Hf lies on a 6-fold site of Al, with 1 N at 2.05 Å and 5 O at 2.06 to 2.21 Å. Those two atoms are 2.05 Å apart. Its largest moments, in μB, are 0.62 on Hf.", "energy_eV": {"HSE06": -14991.069}, "of_which_Kumagai_Oba_correction_eV": -0.04, "nearest_atoms": ["N -0.39 -0.61 -0.73", "Hf 0.39 0.61 0.73", "Al 0.38 -2.08 -1.49", "Al -2.02 -0.74 0.12", "Al 0.37 0.62 -1.99", "O 1.22 2.32 1.53", "O 1.49 -0.95 1.56", "O -1.52 0.55 1.57", "O 2.00 0.61 -0.74", "O -0.37 2.07 -0.75"], "next_state_found": {"method": "HSE06", "higher_by_eV": {"HSE06": 0.04}, "net_spin_μB": 1, "structure": "One N lies on a 4-fold site of O, with 3 Al at 1.82 to 1.91 Å and 1 Hf at 1.94 Å. One Hf lies on a 6-fold site of Al, with 1 N at 1.94 Å and 5 O at 2.07 to 2.22 Å. Those two atoms are 1.94 Å apart. Its largest moments, in μB, are 0.62 on Hf."}}, {"method": "HSE06", "charge": -2, "stable_for_fermi_levels_eV": [7.77, 8.11], "net_spin_μB": 0, "structure": "One N lies on a 4-fold site of O, with 3 Al at 1.83 to 1.89 Å and 1 Hf at 1.97 Å. One Hf lies on a 6-fold site of Al, with 1 N at 1.97 Å, 5 O at 2.05 to 2.27 Å and 1 Al at 2.62 Å. Those two atoms are 1.97 Å apart. Of the host's other atoms, these have drawn apart: O–Al from 1.97 to 2.84 Å, Al–O from 1.97 to 2.83 Å and Al–O from 1.97 to 2.82 Å.", "energy_eV": {"HSE06": -14983.294}, "of_which_Kumagai_Oba_correction_eV": 0.19, "nearest_atoms": ["N -0.42 0.85 0.28", "Hf 0.42 -0.85 -0.28", "Al -2.01 0.57 1.14", "Al 0.37 1.97 1.58", "Al 0.41 1.92 -1.04", "O -0.68 -2.49 0.24", "O 2.40 -0.92 0.24", "O 1.22 -2.15 -1.93", "O -1.12 -0.90 -1.93", "O 1.19 0.49 -1.94", "O -0.30 3.30 0.28", "O -1.25 1.82 2.52", "O 1.93 1.94 0.29", "Al 0.43 -0.86 2.33"], "next_state_found": {"method": "HSE06", "higher_by_eV": {"HSE06": 0.09}, "net_spin_μB": 0, "structure": "One Hf lies on a 6-fold site of Al, with 5 O at 2.06 to 2.22 Å, 1 N at 2.12 Å and 1 Al at 2.66 Å. One N lies on a 4-fold site of O, with 3 Al at 1.82 to 1.91 Å and 1 Hf at 2.12 Å. One Al lies between the sites, with 3 O at 1.80 to 1.81 Å. A 6-fold site of Al is empty, 3.66 Å from the Hf, 5.41 Å from the N and 1.00 Å from the Al."}}], "search": {"charges_tried": [-4, -3, -2, -1, 0, 1, 2, 3, 4, 5, 6], "r2SCAN_relaxations_in_the_small_cell": 634, "r2SCAN_relaxations_in_the_main_cell": 82, "HSE06_relaxations": 42}, "host_crystal": {"lattice": "relaxed in r²SCAN", "primitive_cell_Å": ["-4.7587 0.0000 0.0000", "2.3794 -4.1212 0.0000", "-2.3794 1.3737 4.3315"], "atoms_Å": ["Al -4.7587 0.0000 1.9243", "Al 0.0000 -2.7474 2.4072", "Al -2.3794 -1.3737 0.2415", "Al -2.3794 -1.3737 4.0901", "O -3.3008 0.0000 3.2487", "O -1.4579 -2.7474 1.0829", "O -3.1083 -2.8586 3.2487", "O -1.6504 0.1112 1.0829", "O -0.7289 -1.2626 3.2487", "O -4.0298 -1.4849 1.0829"], "static_permittivity_in_r2SCAN_xx_yy_zz": [9.3, 9.3, 11.3], "supercells": {"small": {"atoms": 80, "nearest_image_Å": 9.5}, "main": {"atoms": 190, "nearest_image_Å": 12.7, "matrix": [[-2, -3, -1], [0, 2, -1], [3, 0, -1]], "k_point": [0.23, -0.23, -0.25]}, "large": {"atoms": 380, "nearest_image_Å": 16.1}}}, "notes_on_the_results": {"notes_with_values_in_HSE06_unless_they_name_another_method": ["Hf_Al–N_O(+4) has a charge correction of 3.5 eV, so its energy is less sure.", "Hf_Al–N_O(+4) fits a point charge poorly, so its correction may be off by 0.2 eV, by a rough estimate.", "Hf_Al(-2) has more electrons than such parts usually hold, near the conduction band, so some may be the host's own.", "Hf_Al(-3) has a state in which atoms of the host have left their sites to take the further electrons, which isn't counted. It would lie under the more positive charges for a Fermi level above 7.97 eV.", "N_O(+4) has a charge correction of 2.7 eV, so its energy is less sure.", "N_O(+1) has another spin within 0.1 eV, so its spin is undecided.", "N_O(+5) has a state in which atoms of the host have joined or left their sites, which isn't counted, whether the host or a guest holds the further holes. It would lie under the less positive charges for a Fermi level below 0.24 eV."]}, "run_times": ["search of many r²SCAN relaxations, four at a time, in the small cell, 14 runs (80 atoms): 432 to 2,352 s each on 16 vCPUs (AMD EPYC, Intel Xeon).", "r²SCAN relaxation, in the main cell, 89 runs: 32 to 363 s each on 8 vCPUs (AMD EPYC, Intel Xeon).", "HSE06 band edges, in the primitive cell (10 atoms): 9 s on 32 vCPUs (AMD EPYC).", "r²SCAN band edges, in the primitive cell, 2 runs (10 atoms): 8 to 29 s each on 32 vCPUs (AMD EPYC).", "HSE06 relaxation, in the main cell, 43 runs: 5 to 18 s each on one H100.", "r²SCAN relaxation, in the large cell: 32 s on 32 vCPUs (AMD EPYC).", "r²SCAN relaxation, in the large cell, 8 runs: 6 to 12 s each on one H100.", "PBE0 relaxation, in the main cell, 9 runs: 5 to 8 s each on one H100.", "PBE0 band edges, in the primitive cell (10 atoms): 10 s on 32 vCPUs (AMD EPYC)."]}